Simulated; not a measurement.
{"fragment": "CH3C(CH2)NCCH", "formula": "C5H6N", "face": "CoSi(100)", "about": "Part of a network of reactions for the thermal atomic layer deposition of CoSi on itself. The slab was cut from the crystal at rev-vdW-DF2's lattice (a = 4.419 Å), and is 7.5 Å thick, with its lowest 50% of atoms held and Co and Si outermost. In rev-vdW-DF2 it had the lowest surface energy, by only 1 to 3%, of 29 endings of 6 low-index faces that aren't polar, each in its smallest cell, at chemical potentials midway between those of the film's equilibria with its two neighbouring solids. In rev-vdW-DF2's tests of this slab with Cl, CO and an adatom, a finer k-mesh than the energies' moved an energy of adsorption by up to 0.008 eV (0.5%), a wider cell (where the site was the same) by 0.005 eV (0.3%), and more held layers by 0.01 eV (0.7%), where the percentages are of those energies' mean size. The clean slab has no moment in rev-vdW-DF2, but r²SCAN+rVV10 has a magnetic state that is 20 meV an atom lower, which isn't used.", "method": "Plane-wave PAW DFT. rev-vdW-DF2 made the structures and vibrations, from starts that learned potentials proposed, and r²SCAN+rVV10, optB88-vdW and RPBE are single points on those structures. optB88-vdW is close kin to rev-vdW-DF2, so their agreement shows little, and RPBE has no dispersion, so it binds large fragments too weakly. A star marks what is adsorbed. Each fragment is alone in its cell on a clean face, where a film that grows is crowded and rough. Energies are electronic, with no zero-point energy unless they say so. The slab is Co48Si48, with its lowest 48 atoms held, in a cell of 1.17 nm² by 25 Å, with a dipole correction. Its k-mesh is 2×2 shifted for structures and 3×3 for energies, which are extrapolated from a Gaussian smearing of 0.2 eV. Each energy had a search for lower electronic states. rev-vdW-DF2's also tested for a magnet, and the other methods have spin only where it found one. Free molecules and solids were relaxed in rev-vdW-DF2 too, in cells and meshes of their own, and each method has one cutoff for them and the slab. Atoms count as bonded within 1.22 times the sum of their covalent radii plus 0.1 Å, and hollows of different stacking aren't told apart. Wavenumbers are with the slab held still, so by the reduced mass the stretch of a bond to one of its atoms is too low, by up to about half where that atom is much the lighter.", "search": "The learned potential PET-MAD relaxed 112 starts, which were made by docking it at random sites. It then tried 96 changes to the lowest. Another learned potential relaxed 144 more starts. DFT relaxed 5 of the proposed structures.", "known_errors": ["Against 9 binding energies of H, O and small molecules on Ru, Rh and Ir, derived from measurements, the mean absolute error was 0.33 eV (29% of the mean size) in rev-vdW-DF2, 0.49 (43%) in r²SCAN+rVV10, 0.33 (29%) in optB88-vdW and 0.29 (25%) in RPBE. In rev-vdW-DF2, all of them were too strong. RPBE's error is mostly that of NH₃ and two alkanes, which it binds too weakly or not at all. In rev-vdW-DF2, 7 differences between them of over 0.2 eV (0.61 on average) were 25% off, and 100% had the right sign. So rev-vdW-DF2 missed our pass mark (0.2 eV and 25%, with differences under 50% off and 85% right in sign). Trends between faces are barely tested. No measured case had a halogen, a precursor or a large ligand, or was on Mo or a compound.", "A random 75 early fragments were searched again, about three times as hard and from another seed. In rev-vdW-DF2 that found a state over 0.1 eV lower (3% of a mean formation energy) in 6 of them, by at most 0.8 eV. The larger ones among them had had about 50 to 65 starts on PET-MAD, where later ones have 112."], "first_starts_that_became_something_else_on_PET-MAD": {"cyclo[C(CH)CH2C(CH3)N]*": 1}, "formation_energy_eV": {"reaction": "5 CH4(g) + NH3(g) → CH3C(CH2)NCCH* + 8.5 H2(g)", "rev-vdW-DF2": 5.44, "r²SCAN+rVV10": 6.12, "optB88-vdW": 5.38, "RPBE": 7.36, "range": "1.98 eV, 33% of their mean size (0.74 eV without RPBE)", "signs": "agree"}, "in_rev-vdW-DF2": {"bonded": "C to 1 Co and 1 Si; C to 1 Co (×2)", "bonds_to_the_slab_Å": {"C1–Si(s)": [1.89], "C1–Co(s)": [2.04], "C3–Co(s)": [1.92], "C6–Co(s)": [2.1]}, "own_bonds_Å": {"C1–C3": 1.4, "C3–N4": 1.26, "N4–C5": 1.36, "C5–C6": 1.42, "C5–C9": 1.51}, "bader_charge_e": -0.92, "bader_charges_e": {"C1": -0.73, "C3": 0.53, "N4": -1.25, "C5": 0.43, "C6": -0.13, "C9": 0.01}, "work_function_eV": {"clean": 4.79, "with_it": 4.38}, "d_band_centre_of_the_bonded_atoms_when_clean_eV": -1.05, "largest_move_of_a_slab_atom_Å": 0.24, "wavenumbers_cm-1": "81 104 119 170 256 275 323 361 393 427 466 503 524 608 720 739 754 878 909 976 993 1029 1106 1261 1340 1346 1412 1428 1460 1718 2927 2978 3011 3015 3024 3095", "poses_and_their_eV_above_it_on_the_structures_mesh": [["C to 1 Co and 1 Si; C to 1 Co (×2)", 0.0], ["C to 1 Co and 1 Si; C to 2 Co; N to 1 Si; C to 1 Co (×2)", 0.08], ["C to 1 Co and 1 Si; C to 1 Co (×2)", 0.32], ["C to 1 Co and 1 Si (×2); C to 1 Co", 0.38], ["C to 2 Co and 1 Si (×2); N to 1 Co and 1 Si; C to 1 Co (×2)", 0.51]], "structure_Å": "C1 0.00 0.00 1.59; H2 -0.37 -0.75 2.30; C3 1.29 0.53 1.69; N4 2.07 1.29 2.35; C5 3.42 1.48 2.35; C6 3.99 2.77 2.20; H7 5.02 2.88 2.55; H8 3.35 3.63 2.39; C9 4.21 0.31 2.87; H10 3.95 0.17 3.93; H11 3.95 -0.62 2.34; H12 5.29 0.49 2.80; Si(s) -1.04 0.62 0.14; Co(s) 1.25 -0.47 0.05; Co(s) 4.20 2.56 0.12"}, "run_times": ["a search for a fragment's poses with the learned potential PET-MAD (108 atoms): 772 s on 16 vCPUs (AMD EPYC).", "relaxations with a learned potential, and not DFT (108 atoms): 23 s on one shared H100.", "rev-vdW-DF2 relaxation of a slab, 6 runs (96 to 108 atoms): 26 to 183 s each on 16 vCPUs (AMD EPYC, Intel Xeon).", "rev-vdW-DF2 single point on a slab, with a search for lower electronic states, 4 runs (96 to 108 atoms): 18 to 1,311 s each on 16 vCPUs (AMD EPYC, Intel Xeon).", "r²SCAN+rVV10 single point on a slab, with a search for lower electronic states, 2 runs (96 to 108 atoms): 173 to 479 s each on 16 vCPUs (AMD EPYC, Intel Xeon).", "optB88-vdW single point on a slab, with a search for lower electronic states, 2 runs (96 to 108 atoms): 42 to 80 s each on 16 vCPUs (AMD EPYC, Intel Xeon).", "RPBE single point on a slab, with a search for lower electronic states, 2 runs (96 to 108 atoms): 36 to 162 s each on 16 vCPUs (AMD EPYC, Intel Xeon).", "rev-vdW-DF2 force constants of an adsorbate by finite differences in the DFT code, 2 runs (108 atoms): 509 to 3,227 s each on 16 vCPUs (AMD EPYC, Intel Xeon)."]}